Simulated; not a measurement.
{"material": "amorphous SiO₂/largely crystalline HfO₂ with an oxide layer of 75% Nb and 25% Ga", "family": "dipole layers between amorphous silica and largely crystalline hafnia", "design": {"dopant": "Ga", "codopant": "Nb", "share": 75}, "added_cations_1e14_per_cm2": {"Ga": 1.81, "Nb": 5.44}, "method": "Learned potentials made this structure. NEP89 quenched the two films, and PET-MAD relaxed them, and then, with every mass set to 25 u, melted the middle of the stack at 5000 K, held it at 3200 K for 4.5 ps, cooled it to 1400 K in 9 ps and then to 100 K, and relaxed it. r²SCAN at 500 eV (PAW, Γ point, dipole correction) then relaxed it for up to 12 steps, towards 0.12 eV/Å. Atoms tagged 0 stayed where the potentials put them, and those tagged 2 moved as one body. The undoped stacks' and crystalline oxides' values were calculated beforehand in the DFT code, with the same PAW files. A threshold shift is the vacuum step of a blank, which is the same stack with a layer of HfO₂, less this stack's.", "check_against_measurements": "This method missed its check: for six elements, differences between mean shifts were 0.32 V off, where 0.25 was allowed and predicting no change gives 0.44. That supports a large change's direction, and not its size. The other quantities are unchecked. No measured shift was compared for Ga. No measured shift was compared for Nb.", "limits": "There is no silicon channel, gate metal or fixed charge, and the layer was put at the interface by hand. The potentials have no explicit long-range electrostatics. PET-MAD's energies favour large dipoles more than r²SCAN's do, so it probably exaggerates differences between layers. The slab's free faces can set its gap. The melt's height is fixed by an assumed volume for each oxide, which the added thickness mostly repeats.", "note": "This is one small glass. Its step scatters from glass to glass by 0.6 to 1.2 V, depending on the layer, so only the mean of many is a prediction. A state's shares are as the DFT code divides it among the atoms, and another division would give other shares.", "zero_of_the_shifts": "The blank only adds HfO₂ to HfO₂, which should shift nothing, yet its vacuum step lies 0.26 ± 0.05 V from that of the stack with no layer, for an unknown cause. So the zero of these shifts is unsure by about that much, and those from the blank were mostly more negative than the measured ones. This layer's mean shift is negative from the blank and positive from the stack with no layer, so the calculation doesn't show which way it moves a threshold.", "threshold_shift_of_all_cells_V": {"mean": -0.053, "standard_error": 0.064, "cells": 125, "mean_from_the_stack_with_no_layer": 0.201}, "r2SCAN": {"vacuum_step_hafnia_less_silica_eV": -1.712, "slab_gap_eV": 2.869, "highest_filled_state_shares": {"Si": 0.0, "O": 0.95, "Hf": 0.05, "Nb": 0.0, "Ga": 0.0}, "lowest_empty_state_shares": {"Si": 0.0, "O": 0.31, "Hf": 0.04, "Nb": 0.66, "Ga": 0.0}, "threshold_shift_V": -0.121, "largest_force_left_eV_per_angstrom": 0.074, "dopants": {"Ga": {"effective_coordination_number": 3.96, "oxygen_bond_angstrom": 1.854, "share_of_its_oxygens_on_Si": 0.5, "share_of_its_oxygens_on_Hf": 0.25}, "Nb": {"effective_coordination_number": 4.7, "oxygen_bond_angstrom": 1.925, "share_of_its_oxygens_on_Si": 0.25, "share_of_its_oxygens_on_Hf": 0.46}}, "Si_O_Si_bridges": 40, "oxygens_on_one_Si": 16, "O_O_bonds": 0}, "structure_from_the_learned_potentials": {"cell_angstrom": [10.5, 10.5, 30.0], "elements": "Si O O O O Si O Si O O O O O O O O Si O O O O Si Si O Si Si Si Si O O O O O O O O O Si O O O Si Si O O O Si O Si Si Si Si O O Si O O O O O O O Si Si O O Si Si O Si O O Hf O O O Hf O O Hf O Hf Hf Hf O O O Hf Hf Hf O O O O O O O O O O O Hf O Hf Hf O O O Hf Hf O Hf O Hf O O O O O Hf Hf O O O O O Hf O O O O Hf Hf O Hf O O O O O O O Hf Hf Nb O O O Nb O O O Nb Nb O Nb O O O O O O O Ga O Nb Ga O O O", "tags": "11111001100110100000000001110111011111111100100110011011011010110000000121211111112121121212121212212222112111111121222221222111221221112222122211111111111111111111111111", "positions_angstrom": [[0.967, 6.895, 13.194], [6.674, 4.38, 11.729], [6.269, 9.375, 17.08], [0.319, 7.559, 11.832], [4.099, 0.184, 10.483], [8.188, 0.898, 6.983], [1.486, 5.811, 5.334], [2.719, 0.284, 11.28], [8.979, 5.695, 10.972], [5.612, 6.841, 7.331], [10.018, 4.666, 8.593], [8.356, 3.339, 10.075], [8.945, 9.903, 13.439], [2.063, 1.444, 7.954], [8.535, 9.091, 10.703], [3.98, 1.221, 6.005], [5.26, 0.381, 6.576], [0.76, 6.857, 7.649], [5.217, 0.581, 8.177], [10.128, 4.132, 6.087], [8.543, 2.496, 7.31], [6.962, 6.324, 8.129], [1.515, 7.2, 6.243], [6.756, 0.891, 6.171], [4.861, 9.972, 9.285], [0.04, 6.029, 11.237], [9.54, 2.349, 10.564], [5.783, 0.935, 13.943], [9.312, 0.175, 6.009], [2.602, 1.844, 11.805], [6.705, 4.758, 14.196], [2.609, 6.922, 13.193], [3.102, 7.544, 6.457], [0.541, 0.96, 12.959], [4.338, 4.682, 13.012], [2.698, 9.726, 12.487], [6.215, 9.38, 9.898], [1.241, 2.356, 12.517], [1.547, 10.482, 10.204], [10.277, 1.668, 9.3], [6.733, 5.483, 9.499], [5.818, 3.977, 13.012], [1.259, 4.335, 6.047], [4.125, 8.691, 8.592], [1.145, 5.77, 10.048], [7.865, 5.227, 7.264], [2.407, 1.551, 6.324], [0.15, 8.312, 16.978], [0.303, 9.87, 16.622], [0.943, 5.465, 8.47], [9.067, 4.085, 7.342], [7.725, 9.158, 9.331], [5.736, 2.403, 13.221], [0.387, 9.993, 7.873], [9.416, 0.852, 13.011], [6.246, 10.256, 12.974], [1.448, 0.438, 5.628], [8.843, 1.265, 11.537], [5.746, 6.402, 16.476], [7.754, 7.709, 8.562], [0.224, 3.074, 11.459], [8.077, 10.421, 8.328], [7.712, 4.752, 10.565], [3.673, 5.907, 13.874], [0.643, 8.482, 5.691], [5.111, 9.277, 6.252], [0.287, 9.986, 6.25], [4.492, 8.036, 7.135], [2.027, 2.975, 5.59], [0.948, 0.635, 8.874], [1.867, 4.512, 7.551], [8.276, 7.146, 15.401], [8.501, 9.696, 23.127], [7.621, 2.645, 17.273], [4.62, 9.689, 24.614], [1.541, 7.734, 19.144], [2.145, 9.666, 19.479], [6.089, 6.147, 20.874], [1.541, 3.151, 13.918], [2.928, 9.764, 14.422], [3.602, 6.543, 17.775], [4.928, 7.913, 20.549], [0.666, 0.935, 24.224], [8.855, 1.802, 15.945], [7.386, 0.947, 22.844], [8.876, 6.137, 21.004], [6.04, 9.78, 20.507], [5.917, 0.942, 24.238], [7.615, 6.22, 19.394], [3.258, 6.18, 23.133], [3.506, 9.696, 21.031], [1.811, 9.682, 24.652], [3.974, 8.808, 18.772], [4.62, 6.184, 24.615], [0.154, 2.536, 16.558], [1.812, 6.18, 24.652], [2.536, 3.149, 16.795], [7.065, 6.196, 24.666], [1.815, 2.681, 24.651], [0.815, 5.844, 20.432], [4.67, 4.44, 22.65], [0.668, 7.933, 24.229], [4.666, 0.937, 22.652], [0.667, 4.433, 24.228], [1.541, 2.122, 18.136], [6.005, 2.74, 20.567], [4.623, 2.692, 24.607], [3.494, 4.387, 18.906], [7.609, 2.452, 19.37], [10.347, 7.762, 20.532], [0.629, 9.542, 20.709], [4.635, 1.103, 20.449], [3.531, 6.28, 20.791], [9.947, 4.243, 20.572], [9.913, 0.947, 22.64], [3.583, 2.758, 21.065], [9.917, 7.941, 22.645], [4.67, 7.932, 22.655], [9.87, 9.696, 24.599], [5.917, 4.442, 24.24], [8.503, 6.196, 23.133], [0.967, 0.098, 17.963], [7.388, 7.944, 22.848], [7.066, 2.694, 24.66], [7.063, 9.694, 24.657], [8.913, 6.394, 17.788], [4.802, 4.46, 20.579], [8.431, 0.676, 19.148], [2.139, 0.932, 22.836], [9.872, 6.19, 24.606], [8.769, 2.684, 21.055], [8.501, 2.697, 23.129], [3.256, 9.683, 23.135], [8.615, 8.28, 19.638], [7.232, 9.666, 18.909], [1.119, 5.504, 17.439], [9.915, 4.444, 22.644], [2.144, 7.931, 22.843], [7.388, 4.449, 22.849], [2.14, 4.432, 22.838], [3.011, 1.048, 19.138], [9.874, 2.692, 24.6], [5.919, 7.94, 24.242], [3.256, 2.684, 23.13], [4.877, 8.14, 17.208], [0.474, 7.364, 14.624], [0.824, 3.309, 19.466], [5.82, 1.144, 18.58], [1.382, 4.018, 15.565], [6.688, 1.14, 15.331], [7.248, 7.484, 12.886], [2.96, 5.233, 15.2], [9.91, 6.687, 16.266], [6.777, 6.614, 14.39], [6.184, 7.64, 18.89], [4.753, 4.937, 17.324], [8.972, 2.049, 14.027], [10.23, 4.93, 15.44], [5.038, 3.37, 16.405], [9.329, 10.476, 16.403], [1.331, 10.232, 15.433], [5.996, 4.784, 18.704], [3.757, 8.605, 15.827], [7.672, 9.243, 12.307], [4.27, 0.653, 14.529], [2.09, 5.852, 18.951], [5.941, 1.84, 16.861], [4.907, 6.933, 14.148], [8.489, 4.328, 19.21], [0.552, 5.376, 12.675]]}, "structure_after_r2SCAN": {"cell_angstrom": [10.5, 10.5, 30.0], "elements": "Si O O O O Si O Si O O O O O O O O Si O O O O Si Si O Si Si Si Si O O O O O O O O O Si O O O Si Si O O O Si O Si Si Si Si O O Si O O O O O O O Si Si O O Si Si O Si O O Hf O O O Hf O O Hf O Hf Hf Hf O O O Hf Hf Hf O O O O O O O O O O O Hf O Hf Hf O O O Hf Hf O Hf O Hf O O O O O Hf Hf O O O O O Hf O O O O Hf Hf O Hf O O O O O O O Hf Hf Nb O O O Nb O O O Nb Nb O Nb O O O O O O O Ga O Nb Ga O O O", "tags": "11111001100110100000000001110111011111111100100110011011011010110000000121211111112121121212121212212222112111111121222221222111221221112222122211111111111111111111111111", "positions_angstrom": [[1.089, 6.949, 13.199], [6.792, 4.489, 11.801], [6.484, 9.476, 17.198], [0.45, 7.625, 11.836], [4.113, 0.174, 10.492], [8.188, 0.898, 6.983], [1.486, 5.811, 5.334], [2.751, 0.305, 11.308], [9.042, 5.802, 10.974], [5.612, 6.841, 7.331], [10.018, 4.666, 8.593], [8.446, 3.388, 10.171], [9.114, 9.93, 13.477], [2.063, 1.444, 7.954], [8.553, 9.117, 10.706], [3.98, 1.221, 6.005], [5.26, 0.381, 6.576], [0.76, 6.857, 7.649], [5.217, 0.581, 8.177], [10.128, 4.132, 6.087], [8.543, 2.496, 7.31], [6.962, 6.324, 8.129], [1.515, 7.2, 6.243], [6.756, 0.891, 6.171], [4.861, 9.972, 9.285], [0.108, 6.105, 11.253], [9.632, 2.381, 10.612], [5.965, 1.02, 14.05], [9.312, 0.175, 6.009], [2.699, 1.872, 11.829], [6.856, 4.844, 14.285], [2.735, 6.904, 13.173], [3.102, 7.544, 6.457], [0.669, 1.036, 13.059], [4.483, 4.704, 13.104], [2.776, 9.78, 12.555], [6.217, 9.376, 9.89], [1.363, 2.413, 12.56], [1.561, 10.526, 10.234], [10.293, 1.685, 9.314], [6.787, 5.488, 9.515], [5.984, 4.055, 13.097], [1.259, 4.335, 6.047], [4.125, 8.691, 8.592], [1.168, 5.782, 10.044], [7.865, 5.227, 7.264], [2.407, 1.551, 6.324], [0.368, 8.412, 17.037], [0.537, 9.978, 16.726], [0.943, 5.465, 8.47], [9.067, 4.085, 7.342], [7.727, 9.16, 9.335], [5.95, 2.482, 13.32], [0.387, 9.993, 7.873], [9.548, 0.898, 13.083], [6.419, 10.342, 13.076], [1.448, 0.438, 5.628], [8.969, 1.298, 11.61], [5.927, 6.496, 16.557], [7.754, 7.709, 8.562], [0.343, 3.099, 11.482], [8.077, 10.421, 8.328], [7.797, 4.817, 10.595], [3.817, 5.959, 13.912], [0.643, 8.482, 5.691], [5.111, 9.277, 6.252], [0.287, 9.986, 6.25], [4.492, 8.036, 7.135], [2.027, 2.975, 5.59], [0.948, 0.635, 8.874], [1.867, 4.512, 7.551], [8.465, 7.188, 15.485], [8.792, 9.792, 23.264], [7.876, 2.687, 17.417], [4.912, 9.786, 24.751], [1.76, 7.846, 19.251], [2.38, 9.77, 19.608], [6.358, 6.246, 21.008], [1.702, 3.236, 13.947], [3.119, 9.839, 14.481], [3.832, 6.64, 17.893], [5.18, 7.999, 20.674], [0.958, 1.031, 24.361], [9.09, 1.917, 16.028], [7.677, 1.044, 22.981], [9.143, 6.23, 21.128], [6.288, 9.852, 20.639], [6.209, 1.038, 24.375], [7.872, 6.319, 19.506], [3.549, 6.276, 23.27], [3.753, 9.798, 21.157], [2.103, 9.778, 24.789], [4.204, 8.909, 18.89], [4.912, 6.28, 24.752], [0.402, 2.611, 16.635], [2.104, 6.276, 24.789], [2.772, 3.273, 16.894], [7.357, 6.292, 24.803], [2.107, 2.777, 24.788], [1.075, 5.938, 20.552], [4.962, 4.536, 22.787], [0.96, 8.029, 24.366], [4.958, 1.034, 22.789], [0.959, 4.529, 24.365], [1.799, 2.226, 18.238], [6.266, 2.84, 20.676], [4.915, 2.788, 24.744], [3.724, 4.484, 19.039], [7.877, 2.527, 19.519], [10.604, 7.86, 20.644], [0.875, 9.638, 20.844], [4.878, 1.191, 20.574], [3.794, 6.382, 20.924], [10.195, 4.347, 20.698], [10.205, 1.043, 22.778], [3.855, 2.858, 21.198], [10.209, 8.037, 22.782], [4.962, 8.028, 22.792], [10.162, 9.792, 24.736], [6.208, 4.538, 24.377], [8.795, 6.292, 23.27], [1.216, 0.193, 18.065], [7.68, 8.04, 22.984], [7.358, 2.79, 24.797], [7.354, 9.79, 24.794], [9.141, 6.484, 17.876], [5.061, 4.56, 20.708], [8.666, 0.735, 19.33], [2.431, 1.029, 22.973], [10.163, 6.287, 24.743], [9.049, 2.778, 21.186], [8.793, 2.793, 23.266], [3.548, 9.78, 23.272], [8.856, 8.357, 19.754], [7.462, 9.74, 19.032], [1.349, 5.625, 17.552], [10.206, 4.54, 22.781], [2.435, 8.027, 22.98], [7.679, 4.545, 22.986], [2.431, 4.528, 22.975], [3.247, 1.163, 19.268], [10.165, 2.788, 24.738], [6.21, 8.036, 24.379], [3.547, 2.78, 23.267], [5.09, 8.243, 17.314], [0.644, 7.444, 14.642], [1.044, 3.416, 19.543], [6.054, 1.208, 18.721], [1.596, 4.076, 15.621], [6.864, 1.215, 15.444], [7.376, 7.572, 13.0], [3.101, 5.321, 15.254], [10.108, 6.791, 16.326], [6.917, 6.697, 14.495], [6.416, 7.724, 18.997], [4.972, 5.021, 17.457], [9.097, 2.091, 14.103], [10.465, 5.011, 15.55], [5.295, 3.446, 16.577], [9.566, 10.605, 16.505], [1.573, 10.339, 15.54], [6.225, 4.905, 18.819], [3.99, 8.722, 15.921], [7.809, 9.311, 12.357], [4.433, 0.747, 14.596], [2.318, 5.952, 19.05], [6.193, 1.902, 17.004], [5.037, 6.986, 14.203], [8.726, 4.42, 19.344], [0.591, 5.444, 12.698]]}, "run_times": ["melt and quench of 2 cells with the learned potential PET-MAD, 64 runs (170 atoms): 2,083 to 6,668 s each on 4 vCPUs (AMD EPYC, Intel Xeon).", "r²SCAN relaxation, 128 runs (170 atoms): 102 to 1,479 s each on 16 vCPUs (AMD EPYC, Intel Xeon).", "HSE06 single point, 4 runs (170 atoms): 487 to 857 s each on 16 vCPUs (AMD EPYC, Intel Xeon)."]}